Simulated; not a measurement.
{"formula": "Gd2SiO4Te", "space_group": "Pbcm", "property": "Mössbauer parameters", "of": {"nucleus": "155Gd"}, "method": {"name": "r²SCAN", "program": "dft", "known_error": "In our tests its isomer shifts missed 17 measured ones by 0.02 mm/s on average, of a range of 0.7."}, "notes": ["The parameters are for atoms at rest. Velocities are for the γ ray of 86.5 keV. The coupling is eQVzz, for the ground level's tabulated quadrupole moment Q of +1270 mb (Stone, IAEA, INDC(NDS)-0833, 2021). A site's number counts its element's sites in the structure's order.", "The isomer shift is against a source in SmPd₃, from the density at the nucleus by a straight line that is fitted to the measured shifts of 17 sites. Thirteen of those sites are in closely related silicides, and none is in an oxide. In our tests on three metals, Vzz was 0.4 to 1.6 times the measured one.", "Spin–orbit coupling is left out, which can move the gradients at and beside Gd and Te. In our tests it moved some heavy elements' by next to nothing, and Bi's in Bi₂Se₃ by over half.", "The gradients are those of the magnetic state, whose order, uneven filling of the orbitals or slight distortion can give a site a gradient or an asymmetry that the structure's symmetry forbids.", "The remaining notes are on the crystal's structure and ground state.", "The gap in r²SCAN is typically 20 to 30% too narrow, by our tests.", "With spin–orbit coupling a gap in r²SCAN is usually too narrow, so it needn't be nearer the real one than the gap without.", "r²SCAN can choose the wrong magnetic order, or give one to a crystal that really has none."], "caution": "The crystal's structure or ground state is in some doubt; see the notes after the results.", "structure": {"cell": {"a": 6.189, "b": 7.077, "c": 11.11}, "sites": [["Gd", "4c", 0.1109, 0.25, 0], ["Gd", "4d", 0.3889, 0.5345, 0.25], ["Si", "4c", 0.6127, 0.25, 0], ["O", "8e", 0.2296, 0.5736, 0.034], ["O", "8e", 0.4483, 0.2342, 0.6164], ["Te", "4d", 0.0943, 0.911, 0.25]], "relaxed_in": "r²SCAN", "starting_structure": "a measured one from the Crystallography Open Database"}, "values": {"sites": {"Gd1": {"isomer_shift_mm_per_s": 0.64, "quadrupole_coupling_mm_per_s": 9.36, "Vzz_1e21_V_per_m2": 21.3, "asymmetry": 0.4, "Vzz_axis": "at 83° to its shortest bond (to O)"}, "Gd2": {"isomer_shift_mm_per_s": 0.62, "quadrupole_coupling_mm_per_s": 5.86, "Vzz_1e21_V_per_m2": 13.3, "asymmetry": 0.26, "Vzz_axis": "at 74° to its shortest bond (to O)"}}, "mean_isomer_shift_mm_per_s": 0.63}, "ground_state": {"method": "r²SCAN", "program": "dft", "energy_above_hull_meV_per_atom": 0, "magnetic_order": "antiferromagnetic"}, "notes_on_the_results": {"notes": ["No hyperfine field is given, since in our tests at Eu and Gd its contact part was 3 to 8 times the whole measured field.", "The remaining notes are on the crystal's structure and ground state.", "The ground state's band edges weren't searched for again with spin–orbit coupling, so its gap with that may be too wide."]}, "run_times": {"this_property": ["r²SCAN single point with electric field gradients (32 atoms, 90 k-points, spin-polarised): 2.1 min on 16 vCPUs (AMD EPYC)."]}}